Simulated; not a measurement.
{"material": "In(101) on MgF₂(100) (rutile structure)", "family": "metal films on oxides and halides", "design": {"metal": "In(101)", "substrate": "MgF2(100)"}, "interface": "In(101) on MgF₂(100) (rutile structure)", "metal_structure": "body-centred tetragonal", "model": "A clean film on a clean face, at 0 K. It is strained to a common cell with at least six of its atoms to a layer, and never to a smaller one or a multiple of that, even where the two lattices match, so it usually meets the face at many different sites. The work of adhesion is the work to part them, or twice the metal's surface energy if that is less. The contact angle follows from it by the Young–Dupré equation.", "method": "r²SCAN+rVV10 with PAW, in the DFT code. The learned potential PET-MAD searched for the face's reconstruction and the film's placing, and DFT relaxed the lowest that it found, with the ceramic's lower half held and the film's outer layers rigid. There is no dipole correction. Each material's crystal, the ceramic's surface energy and the metal's were calculated once beforehand, and aren't among this design's timed runs. The crystals are from the DFT code, and a surface energy whose method isn't given above is from the DFT code.", "check_against_measurements": {"summary": "The work of adhesion was compared with published wetting, mostly read at second hand (Harding 1970, Ogino 1973, Li 1992, Gladkikh 2015, and others). Nearly all is of liquid drops, whose works were divided by 0.78, the median ratio of the liquids' measured tensions to the calculated surface energies. On 46 pairs, changes were 0.73 J/m² off, against 0.84 for predicting none, but changes of substrate alone were no better than predicting none, and Fe, Co and Ni on silica came out about 1 J/m² too low. So the least change is supported only for a change of metal. A single contact angle, fitted to all pairs, does better, at 0.60. Pairs that reacted in the laboratory were left out, though some are allowed here, such as Ti on MgO. The angle was not scored, and the height and the barrier are unchecked. Three pairs that were found later, on Y₂O₃ and BaTiO₃, were missed by 0.4 to 0.6 J/m², and leave those figures nearly as they are. Only 16 of the listed crystals were compared, so the rest are unchecked, as are films of Sb, Bi and compounds.", "properties": {"work of adhesion": {"bar": "missed, with an error in a change of 0.73 J/m² where at most 0.45 was allowed, and 73% of signs right where 80% were needed", "least_change_taken_as_resolved": "0.8 J/m²"}}, "failed": {"a work of adhesion's change between two substrates": "an error in a change of 0.68 J/m², against a bar of 0.45 and 0.60 for predicting no change"}}, "work_of_adhesion_J_per_m2": 0.23, "work_to_part_J_per_m2": 0.23, "work_to_part_before_sides_relax_J_per_m2": 0.24, "work_to_part_by_PET_MAD_J_per_m2": 0.11, "given_back_as_sides_relax_J_per_m2": {"film": 0.0, "ceramic": 0.01}, "contact_angle_degrees": 124, "metal_surface_energy_J_per_m2": 0.52, "ceramic_surface_energy_mean_of_both_faces_J_per_m2": 1.01, "first_layer_above_highest_ceramic_atom_angstrom": 2.88, "first_layer_to_nearest_ceramic_atom": {"In–F": {"least_angstrom": 2.89, "mean_angstrom": 3.18, "film_atoms": 10, "film_atoms_near_the_least": 6, "near_means_within_angstrom": 0.35}, "In–Mg": {"least_angstrom": 4.11, "mean_angstrom": 4.27, "film_atoms": 10, "film_atoms_near_the_least": 8, "near_means_within_angstrom": 0.35}}, "in_the_top_angstrom_of_a_cell_of_the_bare_face": "1 F and 1 Mg", "area_angstrom2": 97.9, "film_principal_strains": [0.0589, -0.0265], "angle_as_laid_between_film_shortest_in_plane_bond_and_face_shortest_repeat_degrees": 90.0, "k_mesh": [5, 2, 1], "electron_barrier_with_HSE06_edges_eV": 1.88, "ceramic_HSE06_gap_on_its_mesh_eV": 9.53, "barrier_range_over_the_middle_atoms_eV": 0.05, "barrier_definition": "The bulk's HSE06 conduction edge, lined up on the electrostatic potential at the slab's middle atoms, less the slab's r²SCAN+rVV10 Fermi level. The range is the span of those atoms' line-ups. That span is between single sites of a thin, relaxed slab, and isn't the mean's error. In 173 test designs the innermost atoms alone moved the mean by at most about 0.25 eV.", "structure_relaxed_by_PET_MAD": {"cell_angstrom": [[-4.604, 3.038, 0.0], [-9.209, -15.191, 0.0], [0.0, 0.0, 31.037]], "elements": ["F", "F", "F", "F", "F", "F", "F", "Mg", "Mg", "Mg", "Mg", "Mg", "Mg", "Mg", "F", "F", "F", "F", "F", "F", "F", "F", "F", "F", "F", "F", "F", "F", "Mg", "Mg", "Mg", "Mg", "Mg", "Mg", "Mg", "F", "F", "F", "F", "F", "F", "F", "F", "F", "F", "F", "F", "F", "F", "Mg", "Mg", "Mg", "Mg", "Mg", "Mg", "Mg", "F", "F", "F", "F", "F", "F", "F", "F", "F", "F", "F", "F", "F", "F", "Mg", "Mg", "Mg", "Mg", "Mg", "Mg", "Mg", "F", "F", "F", "F", "F", "F", "F", "In", "In", "In", "In", "In", "In", "In", "In", "In", "In", "In", "In", "In", "In", "In", "In", "In", "In", "In", "In", "In", "In", "In", "In", "In", "In", "In", "In", "In", "In", "In", "In", "In", "In", "In", "In", "In", "In", "In", "In"], "positions_angstrom": [[-12.186, -12.156, 5.5], [-7.582, -12.156, 5.5], [-7.582, -6.079, 5.5], [-7.582, -9.118, 5.5], [-7.582, -3.041, 5.5], [-2.977, -0.003, 5.5], [-2.977, -3.041, 5.5], [-11.575, -10.637, 6.459], [-6.971, -10.637, 6.459], [-6.971, -4.56, 6.459], [-6.971, -7.598, 6.459], [-6.971, -1.522, 6.459], [-2.367, 1.516, 6.459], [-2.367, -1.522, 6.459], [-10.506, -12.155, 7.314], [-10.506, -9.117, 7.314], [-5.902, -6.078, 7.314], [-5.902, -9.117, 7.314], [-5.902, -3.04, 7.314], [-1.298, -0.002, 7.314], [-5.902, -0.002, 7.314], [-12.87, -10.635, 7.907], [-8.266, -10.635, 7.907], [-8.266, -4.559, 7.907], [-8.266, -7.597, 7.907], [-3.661, -4.559, 7.907], [-3.661, 1.518, 7.907], [-3.661, -1.52, 7.907], [-9.207, -12.154, 8.783], [-9.207, -9.115, 8.783], [-4.603, -6.077, 8.783], [-9.207, -6.077, 8.783], [-4.603, -3.039, 8.783], [-4.603, 3.037, 8.783], [-4.603, -0.001, 8.783], [-10.117, -10.634, 9.692], [-10.117, -7.596, 9.692], [-5.513, -4.557, 9.692], [-5.513, -7.596, 9.692], [-5.513, -1.519, 9.692], [-10.117, -13.672, 9.692], [-5.513, 1.519, 9.692], [-12.444, -12.155, 10.241], [-7.84, -12.15, 10.242], [-7.839, -6.075, 10.241], [-7.839, -9.117, 10.242], [-7.84, -3.04, 10.242], [-3.236, 0.002, 10.242], [-3.235, -3.038, 10.24], [-11.5, -10.633, 11.082], [-6.893, -10.633, 11.086], [-6.893, -4.557, 11.086], [-6.894, -7.595, 11.082], [-6.894, -1.519, 11.081], [-2.289, 1.52, 11.085], [-2.291, -1.518, 11.084], [-10.55, -12.153, 12.0], [-10.55, -9.115, 11.997], [-5.944, -6.078, 11.996], [-5.945, -9.114, 12.0], [-5.946, -3.037, 11.998], [-1.342, 0.001, 11.997], [-5.947, -0.001, 11.996], [-12.786, -10.633, 12.593], [-8.164, -10.633, 12.617], [-8.167, -4.556, 12.613], [-8.177, -7.595, 12.594], [-3.566, -4.557, 12.6], [-3.561, 1.52, 12.614], [-3.574, -1.517, 12.599], [-9.238, -12.15, 13.418], [-9.24, -9.112, 13.417], [-4.634, -6.073, 13.417], [-9.236, -6.076, 13.417], [-4.633, -3.039, 13.414], [-0.032, 0.0, 13.417], [-4.639, 0.004, 13.416], [-9.852, -10.633, 14.436], [-9.794, -7.594, 14.462], [-5.214, -4.556, 14.445], [-5.229, -7.594, 14.448], [-5.202, -1.519, 14.464], [-9.788, -13.67, 14.472], [-5.249, 1.52, 14.432], [-1.976, -1.445, 17.485], [-5.225, -1.452, 17.444], [-3.849, -4.464, 17.613], [-7.084, -4.479, 17.56], [-5.698, -7.517, 17.428], [-8.928, -7.515, 17.542], [-7.534, -10.553, 17.63], [-10.745, -10.558, 17.444], [-9.375, -13.6, 17.486], [-3.367, 1.608, 17.645], [-5.071, 0.465, 20.224], [-3.67, -2.525, 20.227], [-6.879, -2.548, 20.239], [-5.523, -5.609, 20.227], [-8.751, -5.581, 20.223], [-7.342, -8.599, 20.236], [-10.572, -8.646, 20.234], [-9.221, -11.678, 20.225], [-12.413, -11.633, 20.235], [-1.817, 0.471, 20.239], [-5.08, 2.402, 22.838], [-3.699, -0.636, 22.838], [-6.922, -0.636, 22.838], [-5.541, -3.675, 22.838], [-8.764, -3.675, 22.838], [-7.383, -6.713, 22.838], [-10.606, -6.713, 22.838], [-9.224, -9.751, 22.838], [-12.447, -9.751, 22.838], [-11.066, -12.789, 22.838], [-2.179, -1.846, 25.537], [-5.402, -1.846, 25.537], [-4.021, -4.884, 25.537], [-7.244, -4.884, 25.537], [-5.863, -7.922, 25.537], [-9.086, -7.922, 25.537], [-7.704, -10.96, 25.537], [-10.928, -10.96, 25.537], [-9.546, -13.999, 25.537], [-3.561, 1.192, 25.537]]}, "structure_relaxed_by_DFT": {"cell_angstrom": [[-4.604, 3.038, 0.0], [-9.209, -15.191, 0.0], [0.0, 0.0, 31.037]], "elements": ["F", "F", "F", "F", "F", "F", "F", "Mg", "Mg", "Mg", "Mg", "Mg", "Mg", "Mg", "F", "F", "F", "F", "F", "F", "F", "F", "F", "F", "F", "F", "F", "F", "Mg", "Mg", "Mg", "Mg", "Mg", "Mg", "Mg", "F", "F", "F", "F", "F", "F", "F", "F", "F", "F", "F", "F", "F", "F", "Mg", "Mg", "Mg", "Mg", "Mg", "Mg", "Mg", "F", "F", "F", "F", "F", "F", "F", "F", "F", "F", "F", "F", "F", "F", "Mg", "Mg", "Mg", "Mg", "Mg", "Mg", "Mg", "F", "F", "F", "F", "F", "F", "F", "In", "In", "In", "In", "In", "In", "In", "In", "In", "In", "In", "In", "In", "In", "In", "In", "In", "In", "In", "In", "In", "In", "In", "In", "In", "In", "In", "In", "In", "In", "In", "In", "In", "In", "In", "In", "In", "In", "In", "In"], "positions_angstrom": [[-12.186, -12.156, 5.5], [-7.582, -12.156, 5.5], [-7.582, -6.079, 5.5], [-7.582, -9.118, 5.5], [-7.582, -3.041, 5.5], [-2.977, -0.003, 5.5], [-2.977, -3.041, 5.5], [-11.575, -10.637, 6.459], [-6.971, -10.637, 6.459], [-6.971, -4.56, 6.459], [-6.971, -7.598, 6.459], [-6.971, -1.522, 6.459], [-2.367, 1.516, 6.459], [-2.367, -1.522, 6.459], [-10.506, -12.155, 7.314], [-10.506, -9.117, 7.314], [-5.902, -6.078, 7.314], [-5.902, -9.117, 7.314], [-5.902, -3.04, 7.314], [-1.298, -0.002, 7.314], [-5.902, -0.002, 7.314], [-12.87, -10.635, 7.907], [-8.266, -10.635, 7.907], [-8.266, -4.559, 7.907], [-8.266, -7.597, 7.907], [-3.661, -4.559, 7.907], [-3.661, 1.518, 7.907], [-3.661, -1.52, 7.907], [-9.207, -12.154, 8.783], [-9.207, -9.115, 8.783], [-4.603, -6.077, 8.783], [-9.207, -6.077, 8.783], [-4.603, -3.039, 8.783], [-4.603, 3.037, 8.783], [-4.603, -0.001, 8.783], [-10.117, -10.634, 9.692], [-10.117, -7.596, 9.692], [-5.513, -4.557, 9.692], [-5.513, -7.596, 9.692], [-5.513, -1.519, 9.692], [-10.117, -13.672, 9.692], [-5.513, 1.519, 9.692], [-12.436, -12.155, 10.215], [-7.832, -12.154, 10.215], [-7.832, -6.077, 10.215], [-7.832, -9.117, 10.215], [-7.832, -3.04, 10.215], [-3.228, -0.001, 10.216], [-3.227, -3.04, 10.215], [-11.5, -10.636, 11.102], [-6.896, -10.635, 11.103], [-6.895, -4.559, 11.104], [-6.896, -7.598, 11.101], [-6.897, -1.521, 11.1], [-2.292, 1.518, 11.102], [-2.291, -1.521, 11.104], [-10.54, -12.157, 11.949], [-10.54, -9.116, 11.948], [-5.935, -6.08, 11.948], [-5.936, -9.116, 11.949], [-5.936, -3.037, 11.948], [-1.332, 0.001, 11.948], [-5.935, -0.005, 11.948], [-12.785, -10.638, 12.59], [-8.177, -10.636, 12.6], [-8.181, -4.56, 12.596], [-8.177, -7.599, 12.594], [-3.569, -4.56, 12.598], [-3.57, 1.517, 12.602], [-3.578, -1.522, 12.591], [-9.257, -12.155, 13.408], [-9.261, -9.119, 13.413], [-4.656, -6.079, 13.412], [-9.257, -6.081, 13.408], [-4.654, -3.044, 13.409], [-0.052, -0.006, 13.412], [-4.654, -0.002, 13.41], [-9.977, -10.64, 14.311], [-9.953, -7.598, 14.321], [-5.37, -4.561, 14.304], [-5.352, -7.6, 14.328], [-5.334, -1.523, 14.338], [-9.935, -13.674, 14.336], [-5.383, 1.514, 14.3], [-2.075, -1.444, 17.171], [-5.314, -1.451, 17.232], [-3.91, -4.458, 17.247], [-7.136, -4.476, 17.181], [-5.776, -7.532, 17.201], [-8.984, -7.505, 17.26], [-7.588, -10.541, 17.194], [-10.834, -10.566, 17.178], [-9.452, -13.591, 17.255], [-3.442, 1.619, 17.221], [-5.16, 0.535, 19.818], [-3.766, -2.506, 19.844], [-7.008, -2.534, 19.84], [-5.628, -5.555, 19.818], [-8.833, -5.537, 19.837], [-7.461, -8.605, 19.846], [-10.699, -8.604, 19.822], [-9.297, -11.609, 19.826], [-12.518, -11.632, 19.848], [-1.95, 0.504, 19.832], [-4.995, 2.43, 22.4], [-3.614, -0.609, 22.4], [-6.837, -0.609, 22.4], [-5.456, -3.647, 22.4], [-8.678, -3.647, 22.4], [-7.297, -6.685, 22.4], [-10.52, -6.685, 22.4], [-9.139, -9.723, 22.4], [-12.362, -9.723, 22.4], [-10.981, -12.761, 22.4], [-2.094, -1.818, 25.099], [-5.317, -1.818, 25.099], [-3.936, -4.856, 25.099], [-7.159, -4.856, 25.099], [-5.777, -7.894, 25.099], [-9.0, -7.894, 25.099], [-7.619, -10.933, 25.099], [-10.842, -10.933, 25.099], [-9.461, -13.971, 25.099], [-3.475, 1.22, 25.099]]}, "run_times": ["search of a film's placings with PET-MAD (124 atoms): 60 s on 16 vCPUs (AMD EPYC).", "r²SCAN+rVV10 relaxation of a slab, 5 runs (40 to 124 atoms): 40 to 788 s each on 16 vCPUs (AMD EPYC, Intel Xeon).", "r²SCAN+rVV10 relaxation of a joined cell (124 atoms): 489 s on 16 vCPUs (AMD EPYC).", "r²SCAN+rVV10 relaxation of a bare slab, 2 runs (84 atoms): 91 to 159 s each on 16 vCPUs (AMD EPYC, Intel Xeon).", "r²SCAN+rVV10 relaxation of a bare film in the DFT code, 2 runs (40 atoms): 112 to 158 s each on 16 vCPUs (AMD EPYC, Intel Xeon).", "r²SCAN+rVV10 single point of a crystal (6 atoms): 4 s on 16 vCPUs (Intel Xeon).", "HSE06 single point of a crystal (6 atoms): 15 s on 16 vCPUs (Intel Xeon).", "r²SCAN+rVV10 single point of a joined cell (124 atoms): 65 s on 16 vCPUs (AMD EPYC)."]}